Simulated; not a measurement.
{"formula": "BaTiO3", "space_group": "P4mm", "property": "a dopant's or impurity's charge states, levels and formation energy", "of": {"defect": "Ge on Ba's site"}, "series": ["Guests on Ba's site in BaTiO3 (P4mm)", "Ge on Ba's site in different crystals"], "results": {"r²SCAN": {"method": {"name": "r²SCAN supercell at one k-point, searched from several starting structures in PBEsol, corrected for its size, and set against HSE06's band edges, with the energies of the states that are stable or nearly so from a larger supercell of 130 atoms", "program": "VASP 6.6.1 for the supercells and the alignment of the band edges, and our DFT code for the host's permittivities, gap in HSE06 and competing phases, with our own scripts for the search, the relaxations and the size correction", "known_error": "As it's run here, against 16 measured levels of s and p elements on a site (12 in Si or Ge), this method was 0.09 eV off on average, or 7% of the gap (34% at worst), where guessing mid-gap is 31% off. That passed our mark. It gave no value for 2 more. The tests of the method as it's run here weren't blind: the calculation, and our rules for which values count, were refined after results on those cases had been seen, though nothing was fitted to them. Formation energies were checked only for 8 interstitial 3d metals in Si, and were 0.43 eV (16%) from measured ones on average, and mostly too low.", "formation_energies": "They are VASP's, all shifted by under 0.01 eV, which is our DFT code's difference from it on single points at a charge of +1, each with its own elements. That is because VASP's PAW files here are lighter. At a charge of +2 the shifted energy still lies about 0.17 eV above our DFT code's."}, "values": {"host_band_gap_in_HSE06_eV": 3.31, "stable_charges": [2, 1, 0], "further_charges_may_be_stable": true, "transition_levels": [{"charges": "+2/+1", "above_valence_band_eV": 1.53, "below_conduction_band_eV": 1.78}, {"charges": "+1/0", "above_valence_band_eV": 1.74, "below_conduction_band_eV": 1.57}], "formation_energy_with_fermi_level_at_valence_band_top_eV": {"+2": -2.19, "+1": -0.66, "0": 1.08}, "formation_energy_with_fermi_level_in_mid_gap_eV": 0.99, "growth_for_these_energies": {"favours_the_defect": "most", "chemical_potentials_from_elements_at_0_K_eV": {"Ge": 0.0, "Ba": -4.07}, "in_equilibrium_with": ["elemental Ge", "solid BaGe₄O₉ from the Materials Project", "solid Ba₄Ti₁₃O₃₀ from the Materials Project"]}, "unpaired_electrons": {"+2": 0, "+1": 1, "0": 0}, "capture_of_a_carrier": {"charge_before": 0, "captures": "hole", "zero_phonon_line_eV": 1.74, "relaxation_energy_eV": null, "mean_phonon_energy_meV": null, "huang_rhys_factor": null, "classical_barrier_to_nonradiative_capture_eV": null, "emission_peak_if_radiative_eV": null, "emission_width_at_300_K_eV": null}}, "bader_charges": {"method": "Bader's partition of r²SCAN's density in our DFT code, on VASP's structures and spins, in units of e. They are usually much smaller than formal charges.", "by_the_cell's_charge": {"+2": {"guest": 2.28, "atom_that_it_replaces": 1.57, "nearest_neighbours": [{"element": "O", "count": 4, "mean_charge": -1.28, "in_the_perfect_crystal": -1.3}]}, "+1": {"guest": 1.83, "atom_that_it_replaces": 1.57, "nearest_neighbours": [{"element": "O", "count": 4, "mean_charge": -1.31, "in_the_perfect_crystal": -1.3}]}, "0": {"guest": 1.33, "atom_that_it_replaces": 1.57, "nearest_neighbours": [{"element": "O", "count": 3, "mean_charge": -1.33, "in_the_perfect_crystal": -1.29}]}}}, "second_code": {"method": "Our DFT code repeated the stable states in r²SCAN as single points on VASP's structures and spins, with its own PAW files and its own energies of the elements. It then searched each for a lower electronic state, with the spin free and the atoms held. The structures, the band edges, any change in a larger supercell and any hydrogen-like estimate are taken from the first calculation, so those aren't checked.", "levels_above_valence_band": {"(+2/+1)": {"VASP_eV": 1.53, "dft_eV": 1.7, "difference_as_percent_of_the_gap": 5.1}, "(+1/0)": {"VASP_eV": 1.74, "dft_eV": 1.84, "difference_as_percent_of_the_gap": 3.1}}, "formation_energy_from_the_elements_in_mid_gap": {"VASP_eV": 5.06, "dft_eV": 5.07, "difference_as_percent": 0.0}, "search_by_charge": {"+2": "It found no state more than 0.05 eV lower.", "+1": "It found no state more than 0.05 eV lower.", "0": "It found no state more than 0.05 eV lower."}}, "g0w0": {"method": "Our DFT code ran G₀W₀ from r²SCAN, without spin–orbit coupling, on the host's own cell, with a k-mesh of 4×4×4, and on the defect's closed shells, with the supercell's 60 sites and one k-point. A closed shell's quasiparticle gives the level with the atoms held, and our own code corrects that for the cell's size, taking its charge as a point. VASP's energy of the relaxation that follows is added where an electron leaves, and subtracted where one arrives. A level that takes several electrons at once is the mean of its steps. These levels weren't converged in the cell's size or checked against measurements, and a d or f level can depend strongly on the functional from which G₀W₀ starts.", "host's_gap_eV": 3.32, "levels": {"(+2/+1)": {"r²SCAN's_level_as_percent_of_HSE06's_gap": 46, "G₀W₀'s_level_above_its_valence_band_eV": 1.4, "as_percent_of_its_gap": 42, "steps": [{"from_charge": 2, "to_charge": 1, "G₀W₀'s_level_with_the_atoms_held_eV": 2.8, "r²SCAN's_relaxation_energy_eV": 1.43, "change_in_a_larger_supercell_eV": 0.04}]}, "(+1/0)": {"r²SCAN's_level_as_percent_of_HSE06's_gap": 53, "G₀W₀'s_level_above_its_valence_band_eV": 1.48, "as_percent_of_its_gap": 45, "steps": [{"from_charge": 0, "to_charge": 1, "G₀W₀'s_level_with_the_atoms_held_eV": 0.13, "r²SCAN's_relaxation_energy_eV": 1.24, "change_in_a_larger_supercell_eV": 0.12, "doubt": "With the atoms held in the first supercell, the carrier may be mixed with its band, so this relaxation energy isn't settled, and the level is less sure."}]}}}}, "HSE06": {"method": {"name": "HSE06 supercell at one k-point, with the atoms relaxed from where r²SCAN left them after a search in PBEsol, and corrected for its size, with r²SCAN's changes of energy in a larger supercell of 130 atoms", "program": "Our DFT code, after the semilocal runs in VASP 6.6.1, with our own scripts for the search, the relaxations and the size correction", "known_error": "As it's run here, against 18 measured levels of s and p elements on a site (13 in Si or Ge), this method was 0.08 eV off on average, or 9% of the gap (36% at worst), and mostly too high, where guessing mid-gap is 32% off. That passed our mark. The tests of the method as it's run here weren't blind: the calculation, and our rules for which values count, were refined after results on those cases had been seen, though nothing was fitted to them."}, "values": {"host_band_gap_eV": 3.35, "stable_charges": [2, 1, 0], "further_charges_may_be_stable": true, "transition_levels": [{"charges": "+2/+1", "above_valence_band_eV": 1.83, "below_conduction_band_eV": 1.52}, {"charges": "+1/0", "above_valence_band_eV": 1.85, "below_conduction_band_eV": 1.5}], "capture_of_a_carrier": {"charge_before": 1, "captures": "hole", "zero_phonon_line_eV": 1.83, "relaxation_energy_eV": 1.34, "mean_phonon_energy_meV": 49, "huang_rhys_factor": 27.2, "classical_barrier_to_nonradiative_capture_eV": 0.04, "emission_peak_if_radiative_eV": null, "emission_width_at_300_K_eV": null}}, "second_code": {"method": "For a random sample, VASP repeated this study in HSE06 with its own PAW files, from the same structures of r²SCAN's, which it relaxed. It shares the host's gap, the step from the supercell's k-point to the valence-band top, the permittivity and r²SCAN's changes in a larger supercell. It tried only the spins that r²SCAN had, and made no search for a lower state.", "levels_above_valence_band": {"(+2/+1)": {"dft_eV": 1.83, "VASP_eV": 1.66, "difference_as_percent_of_the_gap": -4.9}, "(+1/0)": {"dft_eV": 1.85, "VASP_eV": 1.78, "difference_as_percent_of_the_gap": -2.0}}, "formation_energy_from_the_elements_in_mid_gap": {"dft_eV": 4.54, "VASP_eV": 4.69, "difference_as_percent": 3.4}}}, "DD-RSH-CAM": {"method": {"name": "DD-RSH-CAM supercell at one k-point, with the atoms relaxed from where r²SCAN left them after a search in PBEsol, and corrected for its size, with r²SCAN's changes of energy in a larger supercell of 130 atoms", "program": "Our DFT code, after the semilocal runs in VASP 6.6.1, with our own scripts for the search, the relaxations and the size correction", "known_error": "As it's run here, against 16 measured levels of s and p elements on a site (13 in Si or Ge), this method was 0.10 eV off on average, or 10% of the gap (42% at worst), and mostly too high, where guessing mid-gap is 31% off. That passed our mark. It gave no value for 2 more. The tests of the method as it's run here weren't blind: the calculation, and our rules for which values count, were refined after results on those cases had been seen, though nothing was fitted to them."}, "values": {"host_band_gap_eV": 4.31, "stable_charges": [2, 1, 0], "further_charges_may_be_stable": true, "transition_levels": [{"charges": "+2/+1", "above_valence_band_eV": 2.44, "below_conduction_band_eV": 1.87}, {"charges": "+1/0", "above_valence_band_eV": 2.51, "below_conduction_band_eV": 1.8}], "capture_of_a_carrier": {"charge_before": 1, "captures": "hole", "zero_phonon_line_eV": 2.44, "relaxation_energy_eV": 1.43, "mean_phonon_energy_meV": 53, "huang_rhys_factor": 27.2, "classical_barrier_to_nonradiative_capture_eV": 0.18, "emission_peak_if_radiative_eV": 1.01, "emission_width_at_300_K_eV": 0.74}}, "second_code": {"method": "For a random sample, VASP repeated this study in DD-RSH-CAM with its own PAW files, from the same structures of r²SCAN's, which it relaxed. It shares the host's gap, the step from the supercell's k-point to the valence-band top, the permittivity and r²SCAN's changes in a larger supercell. It tried only the spins that r²SCAN had, and made no search for a lower state.", "levels_above_valence_band": {"(+2/+1)": {"dft_eV": 2.44, "VASP_eV": 2.3, "difference_as_percent_of_the_gap": -3.3}, "(+1/0)": {"dft_eV": 2.51, "VASP_eV": 2.48, "difference_as_percent_of_the_gap": -0.8}}}}}, "agreement": "The functionals r²SCAN, HSE06 and DD-RSH-CAM agree that this defect can turn positive (a donor level), and that it is stable at a charge of +2, +1 and 0. A level counts here however deep it is, and needn't dope the crystal. Further charges may be stable in each. Of the levels that can be compared, (+2/+1) differs most: r²SCAN, HSE06 and DD-RSH-CAM put it 46%, 55% and 57% of the way up their gaps, and differ by 11% of the gap. These results aren't independent: the hybrids start from r²SCAN's structures and spins, or from each other's, and try no other charge, and r²SCAN takes HSE06's band edges.", "formation_energy_from_the_elements_in_mid_gap": {"about": "The guest comes from its element at 0 K, and any atom that it replaces returns to its own, so no compound limits their chemical potentials. The Fermi level is in the middle of HSE06's gap, and each method has its own lowest charge there. The elements have r²SCAN's structures and magnetic orders in each method, but for weak moments and moves worth under 0.05 eV, and any change that r²SCAN found in a larger supercell is added in each. Unless it's noted otherwise, the r²SCAN and rev-vdW-DF2 values are VASP's, shifted by our DFT code's difference from it on single points in r²SCAN. The HSE06 value comes from the same code and supercells as its levels, with no dispersion forces. The rev-vdW-DF2 value comes from single points in VASP on r²SCAN's structures and spins, at each charge within 0.5 eV of the lowest in r²SCAN. HSE06's and rev-vdW-DF2's formation energies haven't been checked against measurements. The charge in mid-gap is +1 in r²SCAN, +2 in HSE06, 0 in rev-vdW-DF2.", "r²SCAN": {"program": "VASP, shifted towards our DFT code", "charge": 1, "energy_eV": 5.07}, "HSE06": {"program": "our DFT code", "charge": 2, "energy_eV": 4.54, "by_charge_with_fermi_level_at_valence_band_top_eV": {"+2": 1.19, "+1": 3.02, "0": 4.86}}, "rev-vdW-DF2": {"program": "VASP, shifted towards our DFT code", "charge": 0, "energy_eV": 4.83}, "agreement": {"on_the_sign": "they agree", "spread_eV": 0.53, "spread_as_percent_of_the_mean_size": 11}}, "explaining_quantities": {"about": "These are for the first supercell, and the charges that came out stable, except those whose energy is only an estimate. Each functional relaxes from the last one's structure, and stops once it's predicted to gain under 8 meV more (16 in r²SCAN, after its first step), so distances may be a few hundredths of an Å off its own minimum, or still the last one's. One k-point can split bonds that should be equal, by as much as 6% for a soft centre in a narrow gap, and so a splitting of that size doesn't show a real distortion. A guest's move off its site may be false too. Orbitals are Kohn–Sham ones at the supercell's one k-point, which misses the band edges, and count from that functional's own valence-band top with no correction for the cell's charge, so they aren't transition levels. The nearest atoms needn't all be bonded.", "host_band_edges_on_r²SCAN's_structure_with_the_mean_potentials_aligned": {"r²SCAN": {"valence_band_top_eV": 0.0, "conduction_band_bottom_eV": 2.18}, "HSE06": {"valence_band_top_eV": -0.72, "conduction_band_bottom_eV": 2.58}}, "r²SCAN": {"moments_and_shares": "within VASP's atomic spheres", "nearest_atoms_of_the_replaced_atom_Å": {"O": [2.8, 2.8, 2.81, 2.81, 2.81, 2.81, 2.81, 2.81, 2.91, 2.91, 2.92, 2.92]}, "by_charge": {"+2": {"nearest_atoms_Å": {"O": [1.83, 1.83, 1.84, 1.84, 3.21, 3.24, 3.24], "Ba": [3.01], "Ti": [3.05, 3.05, 3.06, 3.07]}, "guest_off_its_site_Å": 1.35, "largest_move_of_a_host_atom_Å": 0.3, "the_cell's_moment_μB": 0, "highest_filled_orbital": {"eV": -0.46, "percent_on_the_guest": 0}, "lowest_empty_orbital": {"eV": 1.68, "percent_on_the_guest": 44}}, "+1": {"nearest_atoms_Å": {"O": [1.92, 1.93, 1.94, 1.94, 3.09, 3.11, 3.12, 3.13], "Ti": [3.08, 3.08, 3.09, 3.1]}, "guest_off_its_site_Å": 1.09, "largest_move_of_a_host_atom_Å": 0.26, "the_cell's_moment_μB": 1, "moment_on_the_guest_μB": 0.36, "highest_filled_orbital": {"eV": 0.46, "percent_on_the_guest": 40}, "lowest_empty_orbital": {"eV": 1.95, "percent_on_the_guest": 43}}, "0": {"nearest_atoms_Å": {"O": [1.97, 1.98, 2.07, 2.94, 2.94, 2.98, 2.98, 3.14, 3.14], "Ti": [2.84, 3.34, 3.35]}, "guest_off_its_site_Å": 0.82, "largest_move_of_a_host_atom_Å": 0.2, "the_cell's_moment_μB": 0, "highest_filled_orbital": {"eV": 0.25, "percent_on_the_guest": 40}, "lowest_empty_orbital": {"eV": 2.61, "percent_on_the_guest": 0}}}}, "HSE06": {"moments_and_shares": "Hirshfeld's and Voronoi's, in our DFT code", "nearest_atoms_of_the_replaced_atom_Å": {"O": [2.78, 2.79, 2.79, 2.79, 2.81, 2.81, 2.82, 2.82, 2.93, 2.93, 2.93, 2.94]}, "by_charge": {"+2": {"nearest_atoms_Å": {"O": [1.79, 1.8, 1.8, 1.8, 3.26, 3.29, 3.29], "Ba": [2.99], "Ti": [3.04, 3.05, 3.05, 3.06]}, "guest_off_its_site_Å": 1.4, "largest_move_of_a_host_atom_Å": 0.32, "the_cell's_moment_μB": 0, "highest_filled_orbital": {"eV": -0.5, "percent_on_the_guest": 0}, "lowest_empty_orbital": {"eV": 3.38, "percent_on_the_guest": 45}}, "+1": {"nearest_atoms_Å": {"O": [1.91, 1.92, 1.93, 1.93, 3.12, 3.14, 3.15, 3.16], "Ti": [3.09, 3.09, 3.1, 3.1]}, "guest_off_its_site_Å": 1.09, "largest_move_of_a_host_atom_Å": 0.25, "the_cell's_moment_μB": 1, "moment_on_the_guest_μB": 0.52, "highest_filled_orbital": {"eV": 0.83, "percent_on_the_guest": 46}, "lowest_empty_orbital": {"eV": 3.17, "percent_on_the_guest": 46}}, "0": {"nearest_atoms_Å": {"O": [1.95, 1.96, 2.12, 2.92, 2.92, 3.0, 3.0, 3.18, 3.18], "Ti": [2.85, 3.35, 3.36]}, "guest_off_its_site_Å": 0.82, "largest_move_of_a_host_atom_Å": 0.2, "the_cell's_moment_μB": 0, "highest_filled_orbital": {"eV": 0.51, "percent_on_the_guest": 44}, "lowest_empty_orbital": {"eV": 3.92, "percent_on_the_guest": 0}}}}, "DD-RSH-CAM": {"moments_and_shares": "Hirshfeld's and Voronoi's, in our DFT code", "nearest_atoms_of_the_replaced_atom_Å": {"O": [2.78, 2.79, 2.79, 2.79, 2.81, 2.81, 2.82, 2.82, 2.93, 2.93, 2.93, 2.94]}, "by_charge": {"+2": {"nearest_atoms_Å": {"O": [1.78, 1.79, 1.79, 1.79, 3.26, 3.3, 3.31], "Ba": [2.98], "Ti": [3.04, 3.04, 3.05, 3.05]}, "guest_off_its_site_Å": 1.41, "largest_move_of_a_host_atom_Å": 0.33, "the_cell's_moment_μB": 0, "highest_filled_orbital": {"eV": -0.49, "percent_on_the_guest": 0}, "lowest_empty_orbital": {"eV": 4.25, "percent_on_the_guest": 47}}, "+1": {"nearest_atoms_Å": {"O": [1.9, 1.91, 1.91, 1.92, 3.14, 3.16, 3.17], "Ti": [3.08, 3.08, 3.09, 3.09], "Ba": [3.15]}, "guest_off_its_site_Å": 1.12, "largest_move_of_a_host_atom_Å": 0.25, "the_cell's_moment_μB": 1, "moment_on_the_guest_μB": 0.53, "highest_filled_orbital": {"eV": 1.14, "percent_on_the_guest": 49}, "lowest_empty_orbital": {"eV": 4.13, "percent_on_the_guest": 48}}, "0": {"nearest_atoms_Å": {"O": [1.93, 1.94, 2.11, 2.93, 2.94, 3.01, 3.02, 3.19, 3.19], "Ti": [2.84, 3.34, 3.36]}, "guest_off_its_site_Å": 0.83, "largest_move_of_a_host_atom_Å": 0.2, "the_cell's_moment_μB": 0, "highest_filled_orbital": {"eV": 0.81, "percent_on_the_guest": 48}, "lowest_empty_orbital": {"eV": 4.9, "percent_on_the_guest": 0}}}}}, "structure": {"host": {"relaxed_in": "r²SCAN", "relaxed_by": "our DFT code", "cell": {"a": 3.972, "c": 4.113}, "sites": [["Ba", "1a", 0, 0, 0], ["Ti", "1b", 0.5, 0.5, 0.4818], ["O", "1b", 0.5, 0.5, 0.0394], ["O", "2c", 0.5, 0, 0.5223]], "starting_structure": "a measured one from the Crystallography Open Database"}, "defect_in_r²SCAN": {"supercell_vectors_Å": [[-3.972, -7.944, -4.113], [3.972, -7.944, 4.113], [-7.944, 3.972, 4.113]], "the_16_nearest_atoms_from_the_guest_by_charge_Å": {"+2": [["O", -1.78, 0.01, -0.42], ["O", 0.0, -1.78, -0.42], ["O", 1.79, 0.0, -0.4], ["O", 0.0, 1.79, -0.4], ["Ba", 0.02, 0.02, -3.01], ["Ti", -2.08, -2.1, -0.75], ["Ti", 2.09, 2.1, -0.71], ["Ti", 2.12, -2.09, -0.72], ["Ti", -2.1, 2.1, -0.74], ["O", -2.02, -2.02, 1.46], ["O", 2.03, -2.04, 1.49], ["O", -2.04, 2.04, 1.49], ["O", 2.05, 2.05, 1.49], ["O", 1.96, 1.96, -2.52], ["O", 1.96, -1.94, -2.54], ["O", -1.94, -1.94, -2.58]], "+1": [["O", -1.77, 0.01, -0.75], ["O", 0.01, -1.78, -0.75], ["O", 0.01, 1.79, -0.74], ["O", 1.79, 0.01, -0.74], ["Ti", 2.05, 2.06, -1.01], ["Ti", -2.04, -2.06, -1.03], ["O", -2.01, -2.01, 1.2], ["Ti", 2.08, -2.05, -1.02], ["Ti", -2.06, 2.07, -1.03], ["O", 2.03, -2.02, 1.22], ["O", -2.02, 2.03, 1.23], ["O", 2.04, 2.03, 1.22], ["Ba", 0.01, 0.02, -3.17], ["O", -2.01, 0.02, 3.24], ["O", 0.02, -2.01, 3.24], ["O", 0.02, 2.04, 3.23]], "0": [["O", -1.39, 0.44, -1.33], ["O", 0.44, -1.4, -1.33], ["O", -1.39, -1.4, 0.62], ["Ti", -1.63, -1.64, -1.65], ["O", 2.47, 0.49, -1.51], ["O", 0.49, 2.47, -1.52], ["O", 2.46, -1.55, 0.63], ["O", -1.55, 2.46, 0.64], ["O", -1.54, 0.49, 2.69], ["O", 0.5, -1.55, 2.68], ["Ti", 2.49, -1.55, -1.59], ["Ti", -1.57, 2.49, -1.6], ["Ti", -1.55, -1.54, 2.57], ["O", 2.46, 2.46, 0.61], ["Ba", -3.53, 0.45, 0.52], ["Ba", 0.44, -3.54, 0.52]]}}}, "notes": {"on all the methods": ["By its imaginary polar vibration the perfect crystal would distort at 0 K, and these numbers are for the undistorted form.", "Charges from +2 to 0 were calculated, in a supercell of 60 atoms whose images lie 9.8 Å apart. There, at one mean-value k-point, away from Γ, VASP relaxed 55 defect structures with PBEsol, and then, with r²SCAN, the best at each charge that the defect held. A relaxation stops, often at its first step in the second functional, once it is predicted to gain under 4 meV more in the first or 8 meV in the second (16 after its first step), and that gain is counted. One that runs out of steps may have up to 50 meV left. The size correction (after Kumagai and Oba) uses a static permittivity taken as 21 to over 200 by axis. In our DFT code's perturbation theory with r²SCAN a polar vibration is imaginary, at 130i cm⁻¹, so the crystal has no static permittivity of its own, and that vibration is taken as real and very soft. Of the structures in PBEsol, 36 began from random distortions, at charges of +2, +1 and 0. Where PBEsol left other forms near the best there, the lowest few were relaxed in r²SCAN too. Last, two in PBEsol began from the best structure of a nearby charge. That stage, with its finds carried to nearby charges, lowered the first supercell's own state by 0.09 eV at 0. Since the first supercell's size can decide between close structures, one more of them, at a charge of +2, was relaxed in r²SCAN in a larger one too. No clearly lower state came of that.", "No run was made at a negative charge, since the search stops where PBEsol shows no level of the defect's own for more electrons, so such a state isn't ruled out.", "Only the nearest neighbours are listed, so longer bonds may be left out.", "Every value leaves out spin–orbit coupling, which in r²SCAN hardly changes the host's gap.", "The host was relaxed with its symmetry kept. On a coarser k-mesh that both codes took, VASP's gap with the supercell's PAW files differs from our DFT code's in HSE06 by −0.095 eV (−2.9%), and in DD-RSH-CAM by −0.104 eV (−2.4%). The conduction-band bottom is set by our DFT code's gap, so depths below it from VASP's cells would change by as much against VASP's own.", "DD-RSH-CAM's share of exact exchange comes from the electronic permittivity in r²SCAN, and wasn't made self-consistent. Fitted to the screening in the random-phase approximation on r²SCAN's bands, its inverse range is 1.45 Å⁻¹.", "The search can still miss a lower structure. In 91 settled defects of a random sample, twelve further random starting structures at each charge that they held lowered the least energy at some Fermi level by over 0.1 eV in 11, in r²SCAN's first supercell. The median of those falls was 0.4 eV (17% of the gap), and the largest 1.9 eV. Counting unstable charges too, 27 of 424 states fell by over 0.1 eV. This record's values include no such further random structures.", "At a charge of 0, the stage with random starts replaced the search's earlier state, for a gain of under 0.5 eV. That earlier state didn't go on to any larger supercell or hybrid, where it could be the lower. ", "To scale any error here, 0.1 eV is 3% of this crystal's gap in HSE06. The tests and other runs of ours that the methods' notes cite mostly used earlier builds of the programs."], "on r²SCAN": ["Aligned by the mean electrostatic potential, HSE06's valence-band top lies 0.73 eV below r²SCAN's, and its conduction-band bottom 0.40 eV above r²SCAN's, whose gap is 2.18 eV with the supercell's settings. Unless it is said below, a deep level stays put while those edges move, so its depth changes by that edge's shift.", "With r²SCAN, VASP also relaxed the states that are stable or nearly so in a larger supercell, of 130 atoms whose images lie 12.6 Å apart, and corrected them likewise. That changed their energies by −0.12 eV at +2, −0.09 eV at +1 and +0.03 eV at 0. The results include those changes, while the structures and the relaxation that follows a capture are the first cell's. Any other charge takes the change of the nearest one that was repeated. Counting from the valence-band top, the first cell alone gave (+2/+1) at 1.49 eV; (+1/0) at 1.62 eV. A still larger cell might move (+1/0) by up to as much again, either way.", "At a charge of +2, it has 4 O at 1.83 Å, where Ba had 12 O at 2.79 to 2.93 Å (of which 8 O are now 3.21 to 4.03 Å away), and lies 1.3 Å off the site. At a charge of +1, with one unpaired electron and 49% of the atoms' spin on one Ge, it has 4 O at 1.93 Å, where Ba had 12 O at 2.79 to 2.93 Å (of which 8 O are now 3.09 to 3.82 Å away), and lies 1.1 Å off the site. At a charge of 0, it has 7 O at 1.97 to 2.98 Å, where Ba had 12 O at 2.79 to 2.93 Å (of which 5 O are now 3.14 to 3.67 Å away), and lies 0.8 Å off the site.", "At a charge of 0 the defect can capture a hole from the valence-band top, which frees 1.74 eV. The atoms then move, by 7.9 amu^½ Å in mass-weighted distance. Any error in HSE06's gap passes into these energies. With the atoms held, the captured hole's level lies near its band as the supercell's own run has that, which needn't be at the edge from which these energies count. So it may be mixed with that band's states, which would weaken the forces, and the relaxation energy, the phonons' energy, the Huang–Rhys factor, the barrier and any emission aren't settled. The hole is taken from its band's edge, though by this method it first traps itself in this crystal, by perhaps 0.20 eV, which would lower the zero-phonon line by as much. In our tests of an earlier version of this method in GaN, emission peaks were 0.15 to 0.9 eV too low, or 4 to 26% of its gap.", "O₂ is taken as no richer than at 1000 K and 1 bar, and all else is at 0 K. With the Fermi level less than 1.10 eV above the valence-band top its energy is below zero, so it would form until it had pushed the Fermi level back.", "The charge +1 is stable by only 0.10 eV, which is within this method's error, so it may not be stable at all. In such a compound of Ti, HSE06's gap may be too wide as well as too narrow, and the levels' depths err with it. The edges' error also passes into the formation energies of charged states, and of those with a shallow or localised carrier.", "The chemical potentials rest on energies at 0 K in r²SCAN, by our DFT code, of the elements, the host and any competing phases, each relaxed within its symmetry and searched for lower magnetic states in small cells. Those phases were picked from lists of known and predicted crystals by earlier calculations and learned potentials' estimates, so one may have been missed. Unmeasured cells that seem to be only the host with a little of the guest weren't counted."], "on HSE06": ["Our DFT code then relaxed the perfect cell and three of the defect's structures in HSE06, on the same lattice. The perfect cell's atoms moved by up to 0.03 Å, which gained 0.16 eV, and the defect's structures were given the same moves beforehand. The valence-band top and the gap of 3.35 eV are HSE06's by our DFT code for the crystal's own cell, whose atoms were relaxed likewise, but on a k-mesh and with its symmetry kept. That widened the gap by 0.04 eV.", "At each structure's end our DFT code searched for a lower electronic state, with the net spin free. The atoms were held in that search, so it can miss a state that is lower only once they have moved. For the states that count it found none more than 0.03 eV lower.", "With r²SCAN, VASP also relaxed the states that are stable or nearly so in a larger supercell, of 130 atoms whose images lie 12.6 Å apart, and corrected them likewise. That changed their energies by −0.12 eV at +2, −0.09 eV at +1 and +0.03 eV at 0. HSE06 wasn't run in that cell, and its energies at those charges are given the same changes. A still larger cell might move a level by up to as much again, either way. Any other charge takes the change of the nearest one that was repeated.", "As the Fermi level rises through the gap, the defect's charge goes from +2 to +1, then 0. (+2/+1) lies 1.83 eV above the valence-band top and 1.52 eV below the conduction-band bottom. (+1/0) lies 1.85 eV above the valence-band top and 1.50 eV below the conduction-band bottom. No negative state was found to be stable in the gap.", "Counting from the valence-band top, the study from r²SCAN's energies, in HSE06's gap of 3.31 eV on r²SCAN's structure, has (+2/+1) at 1.53 eV; (+1/0) at 1.74 eV.", "At a charge of +2, it has 4 O at 1.80 Å, where Ba had 12 O at 2.78 to 2.94 Å (of which 8 O are now 3.26 to 4.09 Å away), and lies 1.4 Å off the site. At a charge of +1, with one unpaired electron and 52% of the atoms' spin on one Ge, it has 4 O at 1.92 Å, where Ba had 12 O at 2.78 to 2.94 Å (of which 8 O are now 3.12 to 3.84 Å away), and lies 1.1 Å off the site. At a charge of 0, it has 7 O at 1.95 to 3.00 Å, where Ba had 12 O at 2.78 to 2.94 Å (of which 5 O are now 3.18 to 3.70 Å away), and lies 0.8 Å off the site.", "The defect's own relaxation in HSE06 gained 0.09 eV at +2, 0.03 eV at +1 and 0.07 eV at 0.", "At a charge of +1 the defect can capture a hole from the valence-band top, which frees 1.83 eV. The atoms then move, by 3.3 amu^½ Å in mass-weighted distance, and give 1.34 eV to phonons, so the emission peaks at 0.48 eV. Of that relaxation, 0.29 eV is the correction for the cell's size, mostly for the ions' polarisation beyond it. The motion and its forces are only those within the cell. By the forces that set off that motion, the phonons' mean energy is 49 meV, and so the Huang–Rhys factor is 27. That makes the band 0.61 eV wide at half its height in the cold, and 0.70 eV at 300 K. The two states' parabolas cross 0.04 eV up, which is the classical barrier to capture without light. Any error in HSE06's gap passes into these energies. Stiff modes rule the phonons' mean energy, so the Huang–Rhys factor is a lower bound. By these energies so much of what the capture frees goes to phonons that it would hardly give light, so its peak and width are only for information. This hybrid's light, as it's calculated here, wasn't checked against measurement.", "The charge +1 is stable by only 0.01 eV, which is within this method's error, so it may not be stable at all. In such a compound of Ti, HSE06's gap may be too wide as well as too narrow, and the levels' depths err with it."], "on DD-RSH-CAM": ["Our DFT code then relaxed the perfect cell and three of the defect's structures in DD-RSH-CAM, on the same lattice. The perfect cell's atoms moved by up to 0.04 Å, which gained 0.24 eV, and the defect's structures were given the same moves beforehand. The valence-band top and the gap of 4.31 eV are DD-RSH-CAM's by our DFT code for the crystal's own cell, whose atoms were relaxed likewise, but on a k-mesh and with its symmetry kept. That widened the gap by 0.05 eV. DD-RSH-CAM's share of exact exchange falls from 100% at short range to 18% at long range, which is the inverse of the crystal's electronic permittivity, and is half way between at 0.3 Å. Where a band edge is made of d levels whose shell isn't full, DD-RSH-CAM's gap can be far too wide: by 1 to 3 eV in the monoxides from MnO to NiO (Liu et al., 2020, J. Phys.: Condens. Matter 32, 015502). In our tests it is 0.7 eV too wide in TiO₂, whose shell is empty, and in LiCoO₂, whose cobalt has no moment, it is 6.5 eV where HSE06 gives 4.2.", "At each structure's end our DFT code searched for a lower electronic state, with the net spin free. The atoms were held in that search, so it can miss a state that is lower only once they have moved. For the states that count it found none more than 0.03 eV lower.", "With r²SCAN, VASP also relaxed the states that are stable or nearly so in a larger supercell, of 130 atoms whose images lie 12.6 Å apart, and corrected them likewise. That changed their energies by −0.12 eV at +2, −0.09 eV at +1 and +0.03 eV at 0. DD-RSH-CAM wasn't run in that cell, and its energies at those charges are given the same changes. A still larger cell might move a level by up to as much again, either way. Any other charge takes the change of the nearest one that was repeated.", "As the Fermi level rises through the gap, the defect's charge goes from +2 to +1, then 0. (+2/+1) lies 2.44 eV above the valence-band top and 1.87 eV below the conduction-band bottom. (+1/0) lies 2.51 eV above the valence-band top and 1.80 eV below the conduction-band bottom. No negative state was found to be stable in the gap.", "Counting from the valence-band top, the study from r²SCAN's energies, in HSE06's gap of 3.3 eV, has (+2/+1) at 1.53 eV; (+1/0) at 1.74 eV. That puts (+2/+1) 1.78 eV and (+1/0) 1.57 eV below HSE06's conduction-band bottom.", "At a charge of +2, it has 4 O at 1.79 Å, where Ba had 12 O at 2.77 to 2.95 Å (of which 8 O are now 3.26 to 4.09 Å away), and lies 1.4 Å off the site. At a charge of +1, with one unpaired electron and 52% of the atoms' spin on one Ge, it has 4 O at 1.91 Å, where Ba had 12 O at 2.77 to 2.95 Å (of which 8 O are now 3.14 to 3.86 Å away), and lies 1.1 Å off the site. At a charge of 0, it has 6 O at 1.93 to 3.01 Å, where Ba had 12 O at 2.77 to 2.95 Å (of which 6 O are now 3.02 to 3.71 Å away), and lies 0.8 Å off the site.", "The defect's own relaxation in DD-RSH-CAM gained 0.16 eV at +2, 0.06 eV at +1 and 0.08 eV at 0.", "At a charge of +1 the defect can capture a hole from the valence-band top, which frees 2.44 eV. The atoms then move, by 3.3 amu^½ Å in mass-weighted distance, and give 1.43 eV to phonons, so the emission peaks at 1.01 eV. Of that relaxation, 0.32 eV is the correction for the cell's size, mostly for the ions' polarisation beyond it. The motion and its forces are only those within the cell. By the forces that set off that motion, the phonons' mean energy is 53 meV, and so the Huang–Rhys factor is 27. That makes the band 0.65 eV wide at half its height in the cold, and 0.74 eV at 300 K. The two states' parabolas cross 0.18 eV up, which is the classical barrier to capture without light. Any error in DD-RSH-CAM's gap passes into these energies. Stiff modes rule the phonons' mean energy, so the Huang–Rhys factor is a lower bound. This hybrid's light, as it's calculated here, wasn't checked against measurement.", "The charge +1 is stable by only 0.03 eV, which is within this method's error, so it may not be stable at all."]}, "run_times": ["HSE06 single point, with a search for lower states, in our DFT code, 2 runs (60 atoms): 155 to 219 s each on 8 vCPUs (AMD EPYC, Intel Xeon).", "HSE06 relaxation, with a search for lower states, in our DFT code, 4 runs (60 atoms): 163 to 944 s each on 8 vCPUs (AMD EPYC, Intel Xeon).", "HSE06 band edges of the host in our DFT code (5 atoms): 8 s on 16 vCPUs (AMD EPYC).", "HSE06 relaxation of the host's own cell in our DFT code (5 atoms): 14 s on 8 vCPUs (AMD EPYC).", "HSE06 band edges of the host in our DFT code (5 atoms): 40 s on 8 vCPUs (Intel Xeon).", "DD-RSH-CAM single point, with a search for lower states, in our DFT code, 2 runs (60 atoms): 231 to 339 s each on 8 vCPUs (AMD EPYC, Intel Xeon).", "DD-RSH-CAM relaxation, with a search for lower states, in our DFT code, 4 runs (60 atoms): 299 to 1,587 s each on 8 vCPUs (AMD EPYC, Intel Xeon).", "DD-RSH-CAM band edges of the host in our DFT code (5 atoms): 9 s on 16 vCPUs (AMD EPYC).", "DD-RSH-CAM relaxation of the host's own cell in our DFT code (5 atoms): 21 s on 8 vCPUs (AMD EPYC).", "DD-RSH-CAM band edges of the host in our DFT code (5 atoms): 21 s on 8 vCPUs (AMD EPYC).", "HSE06 single point of a reference in our DFT code, 2 runs (1 to 2 atoms): 19 to 20 s each on 8 vCPUs (AMD EPYC).", "r²SCAN single point, with a search for lower states, in our DFT code, 4 runs (60 atoms): 29 to 52 s each on 8 vCPUs (AMD EPYC).", "r²SCAN single point of a reference in our DFT code, 2 runs (1 to 2 atoms): 2 to 4 s each on 8 vCPUs (AMD EPYC).", "G₀W₀ of the host in our DFT code (5 atoms): 9 s on 16 vCPUs (AMD EPYC).", "G₀W₀ of a doped supercell in our DFT code, 2 runs (60 atoms): 56 to 57 s each on 16 vCPUs (AMD EPYC)."]}